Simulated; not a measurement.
{"formula": "BaAuCrTe3", "space_group": "P2_1/m", "property": "Mössbauer parameters", "of": {"nucleus": "197Au"}, "method": {"name": "r²SCAN+rVV10", "program": "dft", "known_error": "Those of linear gold(I) were 11 to 38% too small, and those of square-planar gold(III) up to 1.9 mm/s off, most of all where the measured one is near zero. These runs use the DFT code's usual PAW data, as the ground state did."}, "notes": ["The hyperfine field rests on the calculated magnetic order, leaves out its orbital and dipolar parts, which can be as large, and isn't given as a value. It has hardly been tested at this nucleus, and may be several times off.", "Spin–orbit coupling is left out, which can move the gradients at and beside Au and Te. In our tests it moved some heavy elements' by next to nothing, and Bi's in Bi₂Se₃ by over half.", "The gradients are those of the magnetic state, whose order, uneven filling of the orbitals or slight distortion can give a site a gradient or an asymmetry that the structure's symmetry forbids.", "The remaining notes are on the crystal's structure and ground state.", "r²SCAN+rVV10 can choose the wrong magnetic order, or give one to a crystal that really has none."], "caution": "The crystal's structure or ground state is in some doubt; see the notes after the results.", "structure": {"cell": {"a": 8.32, "b": 4.314, "c": 9.937, "beta": 104.52}, "sites": [["Ba", "2e", 0.2059, 0.25, 0.2767], ["Au", "2e", 0.0689, 0.25, 0.5876], ["Cr", "2e", 0.6671, 0.25, 0.147], ["Te", "2e", 0.1197, 0.25, 0.8751], ["Te", "2e", 0.5507, 0.25, 0.8644], ["Te", "2e", 0.7158, 0.25, 0.4375]], "relaxed_in": "r²SCAN+rVV10", "starting_structure": "a calculated one from the Open Quantum Materials Database"}, "values": {"sites": {"Au": {"isomer_shift_mm_per_s": null, "quadrupole_splitting_mm_per_s": 0.65, "Vzz_1e21_V_per_m2": 6.07, "asymmetry": 0.21, "Vzz_axis": "at 89° to its shortest bond (to Te)", "contact_hyperfine_field_T": null}}}, "ground_state": {"method": "r²SCAN+rVV10", "program": "dft", "energy_above_hull_meV_per_atom": 58, "magnetic_order": "antiferromagnetic", "kind_of_order_is_decided_in_this_method": false}, "notes_on_the_results": {"notes": ["The parameters are for atoms at rest. Velocities are for the γ ray of 77.3 keV. The splitting has the sign of eQVzz, for the ground level's tabulated quadrupole moment Q of +547 mb (Stone, IAEA, INDC(NDS)-0833, 2021).", "At Au the isomer shift comes out as −0.64 mm/s.", "At Au the calculation gives a contact hyperfine field of size 15.5 T.", "By Löwdin's projections in the DFT code, Au's d orbitals hold 9.76 electrons, and dxy + dx²−y² − (dxz + dyz)/2 − dz² is +0.02, with z along the axis of Vzz. These counts move charge from anions to cations, so they compare only between sites with like neighbours, and to about 0.03 electron. A positive imbalance makes Vzz more positive, but uneven p orbitals, which aren't counted, often outweigh it.", "The isomer shift is against a source in Pt, from the density at the nucleus by a straight line that is fitted to the measured shifts of 12 sites. It misses those by nearly a fifth of their range, so the shift isn't given as a value.", "The remaining notes are on the crystal's structure and ground state.", "The magnetic order is undecided, since the lowest states are too close to rank with confidence.", "Calculated moments can open a gap as narrow as this crystal's in one that is really a metal, as r²SCAN's do in TaSe₂, though a real gap may also be wider."]}, "run_times": {"this_property": ["r²SCAN+rVV10 single point with electric field gradients (24 atoms, 270 k-points, spin-polarised): 2.7 min on 16 vCPUs (Intel Xeon).", "r²SCAN+rVV10 single point with electric field gradients on a coarser k-mesh as a check (24 atoms, 140 k-points, spin-polarised): 75 s on 16 vCPUs (Intel Xeon).", "r²SCAN+rVV10 single point (24 atoms, 144 k-points, spin-polarised): 1.9 min on 16 vCPUs (AMD EPYC).", "Together these used 94 vCPU-minutes."]}}